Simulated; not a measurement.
{"formula": "C14H12F3NO4", "space_group": "P-1", "property": "effective masses", "method": {"name": "r²SCAN+rVV10 without spin–orbit coupling or phonons, as the bare bands' conductivity masses, averaged over each edge's carriers at 300 K", "program": "The DFT code and BoltzTraP2 26.3.1"}, "notes": ["A carrier's mass is the harmonic mean over directions.", "The distance to the next band is the least at one k-point, among the states within 0.1 eV of the edge.", "A density-of-states mass gives the effective density of states at 300 K, and can lie under the conductivity mass where a band isn't parabolic.", "Values are capped at 50 mₑ. A heavier mass is only rough, and the interpolation's noise can make it far too light.", "Coordinates of k are in the reciprocal axes of the conventional cell.", "The remaining notes are on the crystal's structure and ground state.", "In a crystal of molecules, the gap in r²SCAN+rVV10 was typically 35 to 45% narrower than by G₀W₀ in our tests."], "values": {"electron_mass_mₑ": 9.3, "electron_masses_by_direction_mₑ": {"at 3° from the normal to the ac plane": 3.8, "along a": 18, "normal to the ab plane": "over 50"}, "electron_density_of_states_mass_mₑ": 9.1, "effective_density_of_conduction_states_at_300_K_per_cm3": 6.9e+20, "conduction_bottom_at": "zone-boundary point k = (0, 0, 0.5)", "distance_to_the_next_conduction_band_eV": 0.08, "hole_mass_mₑ": 16, "hole_masses_by_direction_mₑ": {"at 7° from the normal to the ac plane": 9.1, "at 16° from a": 16, "at 8° from c": "over 50"}, "hole_density_of_states_mass_mₑ": 7.7, "effective_density_of_valence_states_at_300_K_per_cm3": 5.4e+20, "valence_top_at": "zone-boundary point k = (0.5, 0, −0.5)", "distance_to_the_next_valence_band_eV": 0.13}, "structure": {"cell": {"a": 7.677, "b": 8.838, "c": 9.947, "alpha": 91.05, "beta": 97.69, "gamma": 100.45}, "sites": [["C", "2i", 0.0374, 0.2876, 0.4848], ["C", "2i", 0.0964, 0.8326, 0.6966], ["C", "2i", 0.1278, 0.8765, 0.8451], ["C", "2i", 0.1506, 0.364, 0.7261], ["C", "2i", 0.1536, 0.3884, 0.5873], ["C", "2i", 0.1711, 0.9057, 0.592], ["C", "2i", 0.276, 0.5109, 0.5478], ["C", "2i", 0.2694, 0.4582, 0.822], ["C", "2i", 0.3102, 0.0367, 0.573], ["C", "2i", 0.3395, 0.7433, 0.1845], ["C", "2i", 0.3636, 0.2129, 0.1553], ["C", "2i", 0.3961, 0.6064, 0.6431], ["C", "2i", 0.3942, 0.5789, 0.7813], ["C", "2i", 0.4536, 0.7743, 0.3205], ["H", "2i", 0.0567, 0.2693, 0.758], ["H", "2i", 0.237, 0.6405, 0.1887], ["H", "2i", 0.2771, 0.5282, 0.4403], ["H", "2i", 0.2713, 0.4399, 0.9295], ["H", "2i", 0.2872, 0.1628, 0.0599], ["H", "2i", 0.2723, 0.8396, 0.158], ["H", "2i", 0.2761, 0.2546, 0.2195], ["H", "2i", 0.378, 0.8046, 0.3989], ["H", "2i", 0.4301, 0.1275, 0.2081], ["H", "2i", 0.418, 0.7231, 0.1046], ["H", "2i", 0.4913, 0.6997, 0.6104], ["H", "2i", 0.5164, 0.6773, 0.3528], ["O", "2i", 0.0836, 0.8279, 0.4752], ["O", "2i", 0.3342, 0.0834, 0.4614], ["O", "2i", 0.4039, 0.0954, 0.6904], ["O", "2i", 0.4922, 0.3384, 0.1183], ["N", "2i", 0.0343, 0.2884, 0.3526], ["F", "2i", 0.0511, 0.7626, 0.9168], ["F", "2i", 0.055, 0.0015, 0.8687], ["F", "2i", 0.301, 0.912, 0.8964]], "relaxed_in": "r²SCAN+rVV10", "starting_structure": "a measured one from the Crystallography Open Database"}, "ground_state": {"method": "r²SCAN+rVV10", "program": "dft", "energy_above_hull_meV_per_atom": 291, "magnetic_order": "none"}, "notes_on_the_results": {"notes": ["Electrons, whose edge lies at the zone-boundary point k = (0, 0, 0.5): 3.75 mₑ at 3° from the normal to the ac plane, 18.3 along a and 960 normal to the ab plane, with a harmonic mean of 9.32. Their density-of-states mass, with all bands and valleys, is 9.10 mₑ. At the edge's own wavevector, the next band lies 0.37 eV higher. Among the states within 0.1 eV of the edge, that vertical distance falls to about 0.08 eV.", "Holes, whose edge lies at the zone-boundary point k = (0.5, 0, −0.5): 9.10 mₑ at 7° from the normal to the ac plane, 16.5 at 16° from a and 54 at 8° from c, with a harmonic mean of 15.9. Their density-of-states mass, with all bands and valleys, is 7.73 mₑ. At the edge's own wavevector, the next band lies 0.30 eV lower. Among the states within 0.1 eV of the edge, that vertical distance falls to about 0.13 eV.", "The remaining notes are on the crystal's structure and ground state.", "Its volume ends 6% smaller than in the measured structure from which it began. The calculation leaves out thermal and zero-point expansion."], "on_the_method": {"known_error": "We have no test on crystals of molecules or on bands as narrow as its electrons' and holes', whose masses depend strongly on the functional, and whose real carriers often hop as small polarons."}}, "run_times": {"this_property": ["r²SCAN+rVV10 single point with band energies, 5 runs (68 atoms, 18 k-points): from 27 s (bands at 46 k-points) to 1.8 min (bands at 320 k-points) on 16 vCPUs (Intel Xeon), summing to 5.1 min.", "BoltzTraP2, band interpolation and Boltzmann transport (68 atoms, 4 bands, 420 irreducible k-points): 4 s on 4 vCPUs (Intel Xeon).", "Together these used 82 vCPU-minutes."]}}